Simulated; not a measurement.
{"formula": "Mn4Fe3Ga2", "space_group": "P-1", "property": "orbital make-up of the electronic states", "method": {"name": "r²SCAN, with Löwdin's projections of the states", "program": "our DFT code", "known_error": "In our tests on 61 crystals, our DFT code and VASP agreed within 0.05 eV on a centre and 1 point on a share nine times in ten, but another choice of orbitals often changes a share by 10 to 60% of itself, and typically moves a centre by 0.1 eV, or by 0.3 for an early metal's d and 0.7 for a metal's p."}, "notes": ["Our DFT code projects the states on free atoms' orbitals, made orthogonal by Löwdin's method, and our own script averages over energy, so counts and shares are approximate.", "A shell's centre is the mean energy of the middle 80% of its filled states, over all its element's atoms, and its marks are the means around their 10% and 90% points. Its count includes its share of the bonds, so a formally empty shell has one too.", "Energies are from the Fermi level, and states are counted down to −12 eV, or −17 for Ga 4s and Ga 4p. A shell may have gaps between its marks, so its centre is a mean and needn't be a level. Weight in a distant band can pull a mark far out, and the centre too.", "Densities of states are of both spins, and are converged to about 5%, except beside narrow peaks and in dips. Those at the Fermi level are averaged over about 0.1 eV, so beside a steep edge they take in its tail.", "The rest of the states lies in shells that aren't named, such as most elements' outer s, or in no orbital, as between the atoms. Most metals' empty p shells aren't projected on, so their neighbours' counts and shares take in part of that weight.", "The remaining notes are on the crystal's structure and ground state.", "r²SCAN puts the magnetic metals Cr, Fe and Co too low in energy beside many of their compounds, so one that has been made can seem unstable, most of all where that element is among its competing phases.", "r²SCAN can give a metal moments that are too large, or that the real one lacks, and can choose the wrong order.", "r²SCAN's large moments on Mn made several metals' volumes over 5% too large in our tests."], "values": {"filled_shells": {"Mn 3d": {"electrons_per_atom": 5.7, "centre_eV": -2.75, "lower_mark_eV": -4.5, "upper_mark_eV": -1.0}, "Fe 3d": {"electrons_per_atom": 6.7, "centre_eV": -2.65, "lower_mark_eV": -4.5, "upper_mark_eV": -0.8}, "Ga 4s": {"electrons_per_atom": 1.3, "centre_eV": -7.37, "lower_mark_eV": -9.4, "upper_mark_eV": -2.8}, "Ga 4p": {"electrons_per_atom": 2.9, "centre_eV": -3.55, "lower_mark_eV": -6.5, "upper_mark_eV": -0.8}}, "states_at_the_fermi_level_per_eV_per_atom": 0.51, "mean_states_per_eV_per_atom_in_ranges_from_the_fermi_level": {"−1.5 to 0 eV": 0.79, "−0.3 to 0 eV": 0.55, "0 to 0.3 eV": 0.6, "0 to 1.5 eV": 0.77}, "shares_at_the_fermi_level_percent": {"Fe 3d": 37, "Mn 3d": 37, "Ga 4p": 12, "Ga 4s": 2, "the rest": 12}, "states_at_the_fermi_level_per_eV_per_atom_of_its_element": {"Mn 3d": 0.42, "Fe 3d": 0.57, "Ga 4s": 0.035, "Ga 4p": 0.29}}, "structure": {"cell": {"a": 5.309, "b": 6.879, "c": 7.163, "alpha": 84.02, "beta": 76.13, "gamma": 71.33}, "sites": [["Mn", "2i", 0.0271, 0.1712, 0.0543], ["Mn", "2i", 0.187, 0.1758, 0.401], ["Mn", "2i", 0.3623, 0.1674, 0.7152], ["Mn", "2i", 0.4063, 0.5028, 0.8432], ["Fe", "2i", 0.1609, 0.8379, 0.2679], ["Fe", "2i", 0.268, 0.5113, 0.4938], ["Fe", "2i", 0.4784, 0.8448, 0.9478], ["Ga", "2i", 0.0797, 0.5106, 0.1907], ["Ga", "2i", 0.3015, 0.8364, 0.6144]], "relaxed_in": "r²SCAN", "starting_structure": "a calculated one from the Alexandria database"}, "ground_state": {"method": "r²SCAN", "program": "our DFT code", "energy_above_hull_meV_per_atom": 83, "magnetic_order": "antiferromagnetic"}, "notes_on_the_results": {"notes": ["Within 1.5 eV of the Fermi level the density of states, per eV and atom and averaged over about 0.1 eV, is highest (1.17) at −1.40 eV. Within 1.5 eV of the Fermi level it is lowest (0.51) at the Fermi level."]}, "run_times": {"this_property": ["Our DFT code, r²SCAN single point with density of states (36 atoms, 112 k-points, 637-point k-mesh for the density of states, spin-polarised): 9.7 min on 16 vCPUs (AMD EPYC)."]}}